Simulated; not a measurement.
{"film": "amorphous SiOCN with 11% H", "guest": "Ca", "charge": "0", "method": "Plane-wave PAW DFT in our DFT code, at Γ, in fixed periodic cells with one added atom of the guest. Many starts were proposed by a learned potential, and r²SCAN found every structure here, with a cutoff of 330 eV, coarse grids and a held total spin. Energies are single points at those structures, with a free spin and the program's search for lower electronic states, in r²SCAN, r²SCAN+rVV10 and PBEsol at 570 eV, and in HSE06 and DD-PBE0 at 510 eV. (The cutoffs are smooth, and the program's warnings quote their upper ends, 10% higher.) Another method may prefer another site, spin or path than r²SCAN's. DD-PBE0 is PBE0 with 1/ε∞ of exact exchange, here 0.36. A full shell with a wide gap was tested for a magnetic state only in r²SCAN. There is no spin–orbit coupling, and no thermal or zero-point term. A cell's highest filled and lowest empty Kohn–Sham levels are given where they lie at the guest, shifted for its images, which can put them outside the gap.", "cells": "The film is modelled by 5 periodic cells, with no surface, which were chosen from 12 for a low energy and a wide gap. Each was built from chosen groups, with no dangling bond, by Wooten, Winer and Weaire's bond switching on our own rough springs, at a chosen 2.25 g/cm³, so its chemistry is assumed, and a deposited film has more defects. The learned potential PET-MAD-S 1.6 then relaxed each, with or without a brief anneal, and kept whichever of 40 or more local disturbances lowered it, and r²SCAN+rVV10 relaxed it to zero stress. This record uses 3 of them.", "check_against_measurements": "This film and charge haven't been checked. In the method's main check, which it missed, singly charged ions' barriers in SiO₂ and As₂Se₃ were about a quarter too low. Six looser comparisons were from 56% too low to 31% too high, and four disputed or doubtful measurements were missed by factors of 2 to 9.", "known_errors": "Cells' barriers scatter by a median 21% of their mean. A missed chain leaves a barrier too high, and a missed site too low. Searched twice as hard from another seed, 11 barriers under 2.8 eV moved by a mean of 7% (37% at worst). Higher ones are usually too high: 11 moved by a mean of 12% (39% at worst), mostly downwards. The RPA, at r²SCAN's structures, differed from 113 full shells' barriers by a mean of 4%, and VASP's r²SCAN from 14 barriers by 1%. In cells four times as large, 9 barriers at charge +1 moved by a mean of 1.4%, and 3 other saddles weren't found again. Real films have rarer and deeper traps, and other defects, than a few small cells do.", "film_alone": {"atoms_in_a_cell": {"Si": 40, "O": 40, "N": 18, "C": 10, "H": 14}, "density_g_per_cm3": 2.35, "r²SCAN_permittivity_at_Γ_as_a_median_of_three_cells": {"static": 4.79, "optical": 2.75}, "gap_at_Γ_eV": {"r²SCAN": 4.75, "r²SCAN+rVV10": 4.66, "PBEsol": 4.15, "HSE06": 5.63, "DD-PBE0": 7.36}}, "definitions": "A cell's barrier is the highest top on the lowest chain of hops found that takes the guest from its lowest site to a site at least 10 Å away, and counts from the lowest site. The search, in r²SCAN, pulled the guest from the low sites in many directions, ran elastic bands between some of them, converged the saddles that mattered, and relaxed to both sides of each. The other methods were run only at the first site and r²SCAN's one or two highest tops, so they can miss their own highest. It's that atom's own barrier, with no field and no other defect. The charge is the whole cell's, and the barrier has no correction for its images. The film's strain energy is that of its atoms as they stand, with the guest taken away, over the untouched film. Its lasting change compares the last site with the first, each emptied and relaxed. Two of the film's atoms count as bonded up to 0.33 Å over their covalent radii's sum, unless both are Si, Ge, B or P and they share two or more N, O or C neighbours. A bond is listed as broken or made only if their distance also changes by over 0.5 Å, and a metal's contacts with metals, Si or Ge aren't listed.", "this_charge's_mean_energy_over_the_stablest_at_mid-gap_eV": {"r²SCAN": 0.0, "HSE06": 0.0}, "mean_barrier_eV": {"r²SCAN": 2.42, "r²SCAN+rVV10": 2.42, "PBEsol": 2.21, "HSE06": 2.31, "DD-PBE0": 2.35}, "methods_spread_percent_of_r²SCAN's": 9, "methods_agree_on_the_cells'_order": true, "rates": {"about": "log₁₀ of the rate a second of such a move, from each method's mean barrier, with an assumed prefactor of 10¹³ a second, no field, and the film and the charge unchanged. An error of 0.2 eV is 1.5 powers of ten at 400 °C.", "100 °C": {"r²SCAN": -19.7, "r²SCAN+rVV10": -19.7, "PBEsol": -16.8, "HSE06": -18.2, "DD-PBE0": -18.7, "r²SCAN's_slowest_and_fastest_cells": [-28.0, -14.5]}, "400 °C": {"r²SCAN": -5.1, "r²SCAN+rVV10": -5.1, "PBEsol": -3.5, "HSE06": -4.3, "DD-PBE0": -4.6, "r²SCAN's_slowest_and_fastest_cells": [-9.7, -2.2]}}, "by_cell": {"cell 1": {"search": "11 paths that a learned potential proposed, 438 pulls (72 of them drawing together atoms of the film that had lost a bond) and 16 bands met 169 sites and 75 converged saddles, in 17,925 force calls, of which the last 7,297 gained little or nothing. It had gone on from a lower site that was found after it first ended.", "barrier_eV": {"r²SCAN": 3.03, "r²SCAN+rVV10": 3.03, "PBEsol": 2.88, "HSE06": 3.06, "DD-PBE0": 3.13}, "r²SCAN": {"lowest_site": {"film's_bonds_changed": {"broken": {"Si–N": 1, "N–H": 1}, "made": {"Si–H": 1}}, "neighbours_Å": "N 2.33, N 2.36, O 2.46, O 2.74", "guest's_Bader_charge_e": 1.64, "cell's_moment_μB": 0, "highest_filled_level": {"over_the_film's_valence_edge_eV": 0.27, "share_on_the_guest": 0.01}, "film's_strain_energy_eV": 5.86, "atoms_within_3.6_Å_of_the_guest_xyz": "N 0.30 -2.30 -0.16; N -0.25 0.31 -2.32; O -2.45 -0.12 0.19; O 1.64 -1.21 1.84; Si 1.76 -2.39 0.64; O -0.08 0.26 3.04; O 2.33 -0.32 -2.03; O 0.67 2.98 1.21; Si 1.20 0.06 -3.15; Si -0.41 -3.11 -1.45; H -1.57 -2.65 1.61; Si -1.64 1.01 -3.00; O -1.75 -2.36 -2.05; Si -3.13 -0.91 1.51"}, "highest_top": {"distance_from_the_lowest_site_Å": 6.5, "film's_bonds_changed_since_then": "none", "neighbours_Å": "O 2.22, O 2.27, O 2.37, H 2.62, O 2.92", "guest's_Bader_charge_e": 1.69, "cell's_moment_μB": 0, "lowest_empty_level": {"over_the_film's_valence_edge_eV": 4.07, "share_on_the_guest": 0.49}, "film's_strain_energy_eV": 7.39, "atoms_within_3.6_Å_of_the_guest_xyz": "O 0.99 0.62 1.89; O -1.25 1.23 -1.43; O 0.82 2.16 -0.49; H -1.54 -1.98 0.72; O -2.89 0.32 0.32; H -0.11 -2.98 0.18; Si -0.52 2.71 -1.29; C -0.86 -2.81 0.97; O -1.40 -0.12 2.81; Si -2.86 0.72 -1.25; Si 0.18 0.02 3.22; O 0.77 -1.49 3.15"}, "hops": [{"top_eV": 2.83, "neighbours_at_the_top_Å": "O 2.22, O 2.25, O 2.26, N 2.61, O 2.83, O 2.95", "next_site_eV": 2.22, "neighbours_there_Å": "O 2.27, O 2.31, O 2.31, O 2.36, O 2.42", "guest_moves_Å": 4.3, "film's_largest_move_Å": 1.1, "lesser_sites_passed": 1}, {"top_eV": 3.03, "neighbours_at_the_top_Å": "O 2.22, O 2.27, O 2.37, H 2.62, O 2.92", "next_site_eV": 2.5, "neighbours_there_Å": "O 2.22, O 2.37, O 2.45, O 2.81, O 2.87, O 2.97", "guest_moves_Å": 5.6, "film's_largest_move_Å": 0.2, "lesser_sites_passed": 2}, {"top_eV": 3.03, "neighbours_at_the_top_Å": "O 2.25, O 2.38, H 2.61, O 2.74, N 2.88", "next_site_eV": 2.4, "neighbours_there_Å": "H 2.24, N 2.31, O 2.36, N 2.44", "guest_moves_Å": 4.0, "film's_largest_move_Å": 0.7}], "film's_bonds_changed_at_the_end": "none", "lasting_change_in_the_film_eV": 0.0}}, "cell 2": {"search": "17 paths that a learned potential proposed, 312 pulls (57 of them drawing together atoms of the film that had lost a bond) and 9 bands met 165 sites and 62 converged saddles, in 15,142 force calls, of which the last 3,861 gained little or nothing.", "barrier_eV": {"r²SCAN": 2.19, "r²SCAN+rVV10": 2.21, "PBEsol": 2.13, "HSE06": 1.99, "DD-PBE0": 2.01}, "r²SCAN": {"lowest_site": {"film's_bonds_changed": {"broken": {"Si–O": 1, "N–H": 1}, "made": {"Si–H": 1}}, "neighbours_Å": "O 2.07, O 2.59, O 2.60, N 2.63, O 2.73, O 2.94", "guest's_Bader_charge_e": 1.62, "cell's_moment_μB": 0, "highest_filled_level": {"over_the_film's_valence_edge_eV": 0.4, "share_on_the_guest": 0.0}, "film's_strain_energy_eV": 6.68}, "highest_top": {"distance_from_the_lowest_site_Å": 8.0, "film's_bonds_changed_since_then": {"broken": {"Si–H": 1, "N–H": 1}, "made": {"Si–O": 1, "N–H": 1}}, "neighbours_Å": "H 1.98, H 2.43, N 2.45, N 2.96", "guest's_Bader_charge_e": 1.6, "cell's_moment_μB": 0, "highest_filled_level": {"over_the_film's_valence_edge_eV": 0.83, "share_on_the_guest": 0.1}, "film's_strain_energy_eV": 5.88, "atoms_within_3.6_Å_of_the_guest_xyz": "H 0.27 1.36 1.42; H -2.10 -1.14 0.47; N 1.51 -1.38 -1.35; N -0.95 -0.62 -2.73; C -2.82 -1.00 -0.35; O 2.48 1.08 -1.35; Si 0.72 -1.20 -2.85; H -3.22 0.01 -0.34; Si 2.98 -0.47 -1.18; O -1.22 -2.84 -1.08; Si -2.08 -1.70 -1.92; N 1.95 -2.79 0.94"}, "hops": [{"neighbours_at_the_top_Å": "H 2.20, O 2.40, N 2.51, O 2.52, O 2.62, O 2.87", "neighbours_there_Å": "N 2.28, N 2.35, H 2.62, O 2.63, N 2.83", "guest_moves_Å": 3.8, "film's_largest_move_Å": 1.7, "lesser_sites_passed": 1}, {"neighbours_at_the_top_Å": "H 2.04, N 2.20, N 2.53, O 2.68", "neighbours_there_Å": "H 2.08, N 2.28, O 2.53, N 2.56, O 2.63", "guest_moves_Å": 2.0, "film's_largest_move_Å": 3.7, "lesser_sites_passed": 1}, {"neighbours_at_the_top_Å": "H 2.20, N 2.24, N 2.50, O 2.50, O 2.53", "neighbours_there_Å": "N 2.36, N 2.38, H 2.60, N 2.63", "guest_moves_Å": 1.9, "film's_largest_move_Å": 2.9, "lesser_sites_passed": 2}, {"top_is": "the highest point of a pull or a band, as no saddle converged", "neighbours_at_the_top_Å": "N 2.36, N 2.38, H 2.45, N 2.62", "neighbours_there_Å": "N 2.36, N 2.38, H 2.60, N 2.62", "guest_moves_Å": 0.0, "film's_largest_move_Å": 0.8}, {"neighbours_at_the_top_Å": "H 2.08, N 2.31, N 2.52, O 2.99", "neighbours_there_Å": "H 2.04, N 2.29, O 2.47, N 2.55", "guest_moves_Å": 1.3, "film's_largest_move_Å": 2.5}, {"neighbours_at_the_top_Å": "H 1.98, H 2.43, N 2.45, N 2.96", "neighbours_there_Å": "H 2.02, O 2.35, O 2.39, O 2.84, O 2.90, O 2.90", "guest_moves_Å": 6.8, "film's_largest_move_Å": 6.1, "lesser_sites_passed": 1}], "film's_bonds_changed_at_the_end": {"broken": {"Si–H": 1, "N–H": 1}, "made": {"Si–O": 1, "N–H": 1}}, "lasting_change_in_the_film_eV": -1.15}}, "cell 3": {"search": "10 paths that a learned potential proposed, 382 pulls (38 of them drawing together atoms of the film that had lost a bond) and 9 bands met 175 sites and 60 converged saddles, in 15,268 force calls, of which the last 4,176 gained little or nothing.", "barrier_eV": {"r²SCAN": 2.04, "r²SCAN+rVV10": 2.0, "PBEsol": 1.61, "HSE06": 1.88, "DD-PBE0": 1.91}, "r²SCAN": {"lowest_site": {"film's_bonds_changed": {"broken": {"Si–C": 1, "N–H": 1}, "made": {"Si–H": 1}}, "neighbours_Å": "O 2.37, C 2.39, O 2.40, O 2.43, H 2.56, O 2.65, O 2.80", "guest's_Bader_charge_e": 1.6, "cell's_moment_μB": 0, "highest_filled_level": {"over_the_film's_valence_edge_eV": 1.42, "share_on_the_guest": 0.1}, "film's_strain_energy_eV": 4.66}, "highest_top": {"distance_from_the_lowest_site_Å": 7.7, "film's_bonds_changed_since_then": {"broken": {"Si–H": 1}, "made": {"C–H": 1}}, "neighbours_Å": "O 2.08, N 2.24, N 2.29, N 2.50, O 2.73", "guest's_Bader_charge_e": 1.54, "cell's_moment_μB": 0, "film's_strain_energy_eV": 5.83}, "hops": [{"neighbours_at_the_top_Å": "C 2.31, O 2.33, N 2.44, O 2.73, N 2.79, O 2.92", "next_site_eV": 0.2, "neighbours_there_Å": "O 2.34, C 2.40, O 2.49, O 2.52, H 2.66, N 2.73", "guest_moves_Å": 3.3, "film's_largest_move_Å": 2.3, "lesser_sites_passed": 3}, {"top_eV": 0.92, "neighbours_at_the_top_Å": "O 2.27, N 2.42, O 2.95", "next_site_eV": 0.01, "neighbours_there_Å": "H 2.39, N 2.45, O 2.53, O 2.55, O 2.87, N 2.94", "guest_moves_Å": 4.6, "film's_largest_move_Å": 1.7, "lesser_sites_passed": 2}, {"top_eV": 1.71, "neighbours_at_the_top_Å": "O 2.15, H 2.36, H 2.38, O 2.51, Si 2.69, N 2.92", "next_site_eV": 0.01, "neighbours_there_Å": "H 2.39, N 2.45, O 2.53, O 2.55, O 2.87, N 2.94", "guest_moves_Å": 0.0, "film's_largest_move_Å": 1.8, "lesser_sites_passed": 4}, {"top_eV": 1.63, "neighbours_at_the_top_Å": "O 2.30, O 2.33", "neighbours_there_Å": "O 2.21, O 2.34, O 2.35, O 2.42, O 2.52", "guest_moves_Å": 4.5, "film's_largest_move_Å": 0.4}, {"top_eV": 1.83, "neighbours_at_the_top_Å": "O 2.22, O 2.23, O 2.27, O 2.33, O 2.54, C 2.77", "next_site_eV": 0.68, "neighbours_there_Å": "O 2.24, O 2.32, N 2.56, N 2.57, N 2.63, O 2.64, N 2.66, C 2.98", "guest_moves_Å": 3.3, "film's_largest_move_Å": 1.8, "lesser_sites_passed": 4}, {"top_eV": 2.04, "neighbours_at_the_top_Å": "O 2.08, N 2.24, N 2.29, N 2.50, O 2.73", "next_site_eV": 1.21, "neighbours_there_Å": "N 2.22, O 2.33, H 2.39, O 2.55", "guest_moves_Å": 4.4, "film's_largest_move_Å": 1.2}], "film's_bonds_changed_at_the_end": {"broken": {"Si–H": 1}, "made": {"C–H": 1}}, "lasting_change_in_the_film_eV": -1.05}}}, "run_times": ["further relaxations at one charge, in r²SCAN at the searches' cutoff, in our DFT code, 3 runs (123 atoms): 1,489 to 1,805 s each on 8 vCPUs (Intel Xeon).", "a stretch of the search for hops, in r²SCAN at the searches' cutoff, in our DFT code, 7 runs (123 atoms): 3,593 to 7,404 s each on 16 vCPUs (AMD EPYC, AMD EPYC 9755, Intel Xeon).", "relaxations of the film with the guest taken out, in r²SCAN at the searches' cutoff, in our DFT code, 4 runs (122 atoms): 202 to 472 s each on 4 vCPUs (AMD EPYC 9755, Intel Xeon).", "single points in r²SCAN, with the search for lower states, in our DFT code, 12 runs (122 to 123 atoms): 86 to 1,360 s each on 8 vCPUs (AMD EPYC, AMD EPYC 9755).", "a stretch of the search for hops, in r²SCAN at the searches' cutoff, in our DFT code, 2 runs (123 atoms): 362 to 842 s each on one H100.", "searches for saddles and their ends with a learned potential, and not DFT, 6 runs (123 atoms): 251 to 692 s each on one shared H100.", "saddles from proposed paths, in r²SCAN at the searches' cutoff, in our DFT code (123 atoms): 272 s on one H100.", "single points in r²SCAN, then r²SCAN+rVV10, then PBEsol, with the search for lower states, in our DFT code, 7 runs (123 atoms): 73 to 109 s each on 8 vCPUs (AMD EPYC, AMD EPYC 9755).", "single points in HSE06, then DD-PBE0, with the search for lower states, in our DFT code, 7 runs (123 atoms): 15 to 33 s each on one H100.", "saddles from proposed paths, in r²SCAN at the searches' cutoff, in our DFT code, 2 runs (123 atoms): 4,961 to 6,721 s each on 8 vCPUs (AMD EPYC, Intel Xeon)."]}